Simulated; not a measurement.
{"formula": "NaAgPuCl5", "space_group": "C2/c", "property": "orbital make-up of the electronic states", "method": {"name": "r²SCAN+U (U = 1 eV on Pu), with Löwdin's projections of the states", "program": "dft", "known_error": "We haven't tested it with a U on an f shell, and without a U another choice of orbitals often changes a share by 10 to 60% of itself, and typically moves a centre by 0.1 eV, or by 0.3 for an early metal's d and 0.7 for a metal's p."}, "notes": ["The DFT code projects the states on free atoms' orbitals, made orthogonal by Löwdin's method, and our own script averages over energy, so counts and shares are approximate.", "A shell's centre is the mean energy of the middle 80% of its filled states, over all its element's atoms, and its marks are the means around their 10% and 90% points. Its count includes its share of the bonds, so a formally empty shell has one too.", "Energies are from the valence-band top, and states are counted down to −12 eV, or −17 for Pu 6d and Cl 3p. A shell may have gaps between its marks, so its centre is a mean and needn't be a level. Weight in a distant band can pull a mark far out, and the centre too.", "The U lowers the filled states of the shell that it acts on and raises the empty ones, so these figures depend on its size.", "In reality the 5f states of Pu are much changed by spin–orbit coupling and by correlation, which are left out, so their figures are only a rough guide.", "The shares of the highest filled and the lowest empty state are means over any states that are degenerate with them. Those within 0.3 eV can differ, since a flatter band nearby can outweigh that state.", "The rest of the states lies in shells that aren't named, such as most elements' outer s, or in no orbital, as between the atoms. Most metals' empty p shells aren't projected on, so their neighbours' counts and shares take in part of that weight.", "The d shell of Pu is wide enough to take in part of the neighbours' states, so its weight in the filled states can be too high.", "The remaining notes are on the crystal's structure and ground state.", "With spin–orbit coupling a gap in r²SCAN+U is usually too narrow, so it needn't be nearer the real one than the gap without.", "r²SCAN+U can choose the wrong magnetic order, or give one to a crystal that really has none."], "caution": "The crystal's structure or ground state is in some doubt; see the notes after the results.", "structure": {"cell": {"a": 7.82, "b": 12.919, "c": 9.878, "beta": 107.97}, "sites": [["Na", "4e", 0, 0.4324, 0.25], ["Ag", "4e", 0, 0.7134, 0.25], ["Pu", "4a", 0, 0, 0], ["Cl", "4e", 0, 0.0948, 0.25], ["Cl", "8f", 0.165, 0.4153, 0.953], ["Cl", "8f", 0.1837, 0.1657, 0.6416]], "relaxed_in": "r²SCAN+U (U = 1 eV on Pu)", "starting_structure": "a calculated one from the Alexandria database"}, "values": {"filled_shells": {"Ag 4d": {"electrons_per_atom": 9.9, "centre_eV": -2.05, "lower_mark_eV": -3.8, "upper_mark_eV": -1.0}, "Pu 6d": {"electrons_per_atom": 1.8, "centre_eV": null, "lower_mark_eV": null, "upper_mark_eV": -2.3}, "Pu 5f": {"electrons_per_atom": 5.2, "centre_eV": -0.62, "lower_mark_eV": -2.2, "upper_mark_eV": 0.0}, "Cl 3p": {"electrons_per_atom": 5.5, "centre_eV": -2.91, "lower_mark_eV": -4.0, "upper_mark_eV": -1.5}}, "shares_within_0.3_eV_of_the_valence_band_top_percent": {"Pu 5f": 92, "Cl 3p": 6, "Ag 4d": 1, "the rest": 1}, "shares_within_0.3_eV_of_the_conduction_band_bottom_percent": {"Pu 5f": 92, "Cl 3p": 6, "the rest": 2}, "shares_of_the_highest_filled_state_percent": {"Pu 5f": 90, "Cl 3p": 8, "Ag 4d": 2, "the rest": 1}, "shares_of_the_lowest_empty_state_percent": {"Pu 5f": 94, "Cl 3p": 4, "the rest": 2}, "other_spins_edge_below_the_valence_band_top_eV": 0.84, "other_spins_edge_above_the_conduction_band_bottom_eV": 1.45, "top_and_bottom_have_opposite_spins": false}, "ground_state": {"method": "r²SCAN+U", "program": "dft", "energy_above_hull_meV_per_atom": 62, "magnetic_order": "ferromagnetic", "kind_of_order_is_decided_in_this_method": false}, "notes_on_the_results": {"notes": ["Part of Pu 6d lies far down, among the s bands, which pull its lower mark down to −15.1 eV, and can pull its centre too, which comes out at −5.91 eV, so neither is given as a value.", "The remaining notes are on the crystal's structure and ground state.", "The ground state's moments on plutonium are the spins alone, without the orbital moments that spin–orbit coupling brings. The real moments on plutonium, and their order, may be quite different, or they may vanish.", "The magnetic order is undecided, since the lowest states are too close to rank with confidence.", "The electrons with a U may settle in several states, and this is the lowest that a search found in this cell."]}, "run_times": {"this_property": ["r²SCAN+U single point with density of states (16 atoms, 48 k-points, 486-point k-mesh for the density of states, spin-polarised): 3.9 min on 16 vCPUs (Intel Xeon)."]}}